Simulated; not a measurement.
{"property": "formation energy and charge levels of a defect in a 2D semiconductor or insulator", "host": "monolayer MoS₂ (2H)", "formula": "MoS2", "defect": "Zn on a site of Mo", "symbol": "Zn_Mo", "series": ["Atoms on a site of Mo, in monolayer MoS₂, with what is put in changing", "Monolayers with Zn on the site of a cation, with the host changing"], "method": "Plane-wave PAW DFT in our DFT code, on a free-standing monolayer that repeats only in its plane, with no symmetry and no vibrations. r²SCAN+rVV10 made 75 rough relaxations in a cell of 48 sites at one k-point, from different sites, remade bonds, random moves and net spins, and from the lowest neutral shapes among 120 relaxations in the learned potential PET-MAD and in another. r²SCAN+rVV10 relaxed the lowest few at each charge in the main cell of 108 sites at Γ, and HSE06, which has no dispersion here, relaxed the lowest few of those, and each charge's shape at the next. r²SCAN+rVV10 also tried HSE06's lowest. rev-vdW-DF2 relaxed only r²SCAN+rVV10's lowest, or failing that HSE06's. Each of these three functionals has its own lattice, which is held. Forces were brought under 0.025 eV/Å. The charges from −2 to +2 were tried. The screened hybrid is a single point on HSE06's structure. It is r²SCAN with a share of exact exchange that follows the sheet's calculated screening, from 6% at short range to 100% at long range. Spin–orbit coupling is only in the values that name it, which are single points with any moment along the normal. Each listed charge's lowest state in the main cell was tested by our DFT code's search for lower electronic states. A charged cell is corrected to a lone defect by our own form of the dielectric-slab correction (after Komsa and others, Phys. Rev. X 4, 031044), with r²SCAN+rVV10's static polarisabilities and the far atoms' potentials.", "lab_check_and_known_error": "This kind missed its lab check for levels, sites and ionisation energies, and passed it for the type of doping. The levels were measured by tunnelling in Mo and W dichalcogenides on substrates, while these sheets are free, and are themselves uncertain by 0.1 to 0.35 eV. With spin–orbit shifts added, HSE06's one-electron levels missed 21 measured depths by 0.30 eV on average (14% of the gap, against a mark of 10%), mostly by being shallower, and ordered 87% of clearly different pairs rightly. Its charge transition levels missed 12 by 0.29 eV (15%), the screened hybrid's by 0.27 (14%), and both ordered only 55% rightly. HSE06 had the measured type of doping in 24 of 26 cases, and the site, shape or spin in 10 of 14, some of them measured on thicker crystals, and two hosts' ionisation energies missed by 3% on average. Before doubtful measurements were set aside those were 25 of 29, 10 of 15 and, for three hosts, 6%. No formation energy was checked against a measurement. In r²SCAN+rVV10, and mostly in Mo and W dichalcogenides, a cell about twice as large moved formation energies and levels by 0.02 eV on average (under 1% of the mean energy or gap), though a shallow carrier's can move by 0.2. In that functional VASP repeated 49 formation energies to 0.02 eV on average (0.7% of their mean size), and 99 levels to under 0.01 eV (0.3% of the gap). In 59 cases from across this kind, a search with three times the starts found an HSE06 state that was over 0.1 eV lower (4% of a typical gap) at 10 of 195 charges, by up to 0.85 eV, though at none in a Mo or W dichalcogenide.", "definitions": "A defect counts as named while its guests stay near their sites and no other atom leaves its own by most of a bond. Other defects of the same atoms, such as swaps, weren't searched in full. Charge transition levels are thermodynamic, between the lowest shapes and spins found at each charge, and include the weakly screened energy of charging a sheet in vacuum. Of the band gaps, only the screened hybrid's and G₀W₀'s have that energy too, so a level just beyond another method's edge (a negative depth) can be inside a free sheet's gap. The screened hybrid's depths can be a few tenths of an eV too large, as its gap is mostly wider than G₀W₀'s and lacks spin–orbit coupling. A substrate or a dielectric would narrow the gap, and make donors and acceptors shallower. A carrier spreads over the cell if its mean weight on the outer half of the atoms is over 60% of that on all. A charge that is only such a carrier isn't counted, and a method that doesn't hold a charge has no value for its levels. A defect that is positive at mid-gap acts as a donor, and one that is negative as an acceptor, while a neutral one may still be a deep trap. There two charges are given where a level lies within 0.1 eV, and a neutral defect's spread carrier counts as given up. The screening length is 2π times the in-plane polarisability. One-electron levels are Kohn–Sham eigenvalues above that method's valence band, aligned by the far atoms with no charge correction. They're among the ten bands on either side of the last filled one, less those that spread over the cell. Without spin or spin–orbit coupling each holds two electrons. HSE06's solid reservoirs have r²SCAN+rVV10's cells, which are scaled to its own minimum unless they hold layers, chains or molecules. In a limit that is rich in one of the host's elements, the monolayer sets the other's, and no further compound is considered. A method in which the monolayer is unstable against its elements has no such limits. Heights count from the bent sheet, and nearest atoms are in Å from the defect's middle, with z along the normal. Moments are Hirshfeld's. A small v is a vacancy.", "notes": ["Zn_Mo(0) has another spin within 0.05 eV in HSE06, so its spin is undecided.", "Zn_Mo(-1) has another spin within 0.05 eV in HSE06, so its spin is undecided.", "Zn_Mo(-2) has another spin within 0.05 eV in HSE06, so its spin is undecided.", "Zn_Mo(-2) has opposed moments in HSE06, which favours them, so it may be a broken-symmetry stand-in for the true spin state. Its largest moment is 0.5 μB there, and 0.4 in r²SCAN+rVV10.", "In HSE06 the level to the charge +2 lies well inside the valence band, and isn't listed.", "In the screened hybrid the charge -2 is stable over less than 0.15 eV, which is within the method's error."], "host_values": {"lattice_constants_Å": {"HSE06": [3.15], "r²SCAN+rVV10": [3.172], "rev-vdW-DF2": [3.17]}, "bonds_in_HSE06_Å": {"Mo–S": [2.39]}, "band_gap_eV": {"HSE06": 2.22, "screened hybrid": 2.75, "r²SCAN+rVV10": 1.77, "rev-vdW-DF2": 1.73, "r²SCAN+rVV10 with spin–orbit coupling": 1.73, "G₀W₀ from r²SCAN, on HSE06's structure": 2.49}, "valence_band_from_the_vacuum_eV": {"HSE06": -6.38, "screened hybrid": -6.66, "r²SCAN+rVV10": -6.16, "rev-vdW-DF2": -6.16, "r²SCAN+rVV10 with spin–orbit coupling": -6.12}, "static_screening_length_in_r²SCAN+rVV10_Å": 42.2, "formation_energy_eV_per_formula_unit": {"HSE06": -2.92, "r²SCAN+rVV10": -2.78, "rev-vdW-DF2": -2.68}}, "formation_energy_when_neutral_eV": {"from hcp Zn and bcc Mo": {"HSE06": 5.86, "r²SCAN+rVV10": 5.42, "rev-vdW-DF2": 5.44}, "on the two limits": "They are lower bounds, since a guest's own compounds with the host's elements may form first, which can raise them by several eV.", "Mo-rich, with Zn from hcp Zn": {"HSE06": 5.86, "r²SCAN+rVV10": 5.42, "rev-vdW-DF2": 5.44}, "S-rich, with Zn from hcp Zn": {"HSE06": 2.93, "r²SCAN+rVV10": 2.65, "rev-vdW-DF2": 2.77}}, "charge_with_the_Fermi_level_at_mid_gap": {"HSE06": "0 or -1", "screened hybrid": "0 or -1", "r²SCAN+rVV10": "0 or -1", "rev-vdW-DF2": "0"}, "charges_stable_within_the_gap": {"HSE06": [1, 0, -1], "screened hybrid": [1, 0, -1, -2]}, "charge_transition_levels": [{"transition": "(+1/0)", "from_the_vacuum_eV": {"HSE06": -6.12, "screened hybrid": -6.11, "r²SCAN+rVV10": -6.09, "rev-vdW-DF2": -6.06, "r²SCAN+rVV10 with spin–orbit coupling": -6.08}, "above_the_valence_band_eV": {"HSE06": 0.26, "screened hybrid": 0.55, "r²SCAN+rVV10": 0.07, "rev-vdW-DF2": 0.1, "r²SCAN+rVV10 with spin–orbit coupling": 0.04}, "below_the_conduction_band_eV": {"HSE06": 1.97, "screened hybrid": 2.2, "r²SCAN+rVV10": 1.7, "rev-vdW-DF2": 1.63, "r²SCAN+rVV10 with spin–orbit coupling": 1.69}}, {"transition": "(0/-1)", "from_the_vacuum_eV": {"HSE06": -5.23, "screened hybrid": -5.22, "r²SCAN+rVV10": -5.22, "rev-vdW-DF2": -5.15, "r²SCAN+rVV10 with spin–orbit coupling": -5.21}, "above_the_valence_band_eV": {"HSE06": 1.15, "screened hybrid": 1.44, "r²SCAN+rVV10": 0.94, "rev-vdW-DF2": 1.01, "r²SCAN+rVV10 with spin–orbit coupling": 0.91}, "below_the_conduction_band_eV": {"HSE06": 1.07, "screened hybrid": 1.31, "r²SCAN+rVV10": 0.82, "rev-vdW-DF2": 0.71, "r²SCAN+rVV10 with spin–orbit coupling": 0.82}}, {"transition": "(-1/-2)", "from_the_vacuum_eV": {"HSE06": -4.04, "screened hybrid": -4.03, "r²SCAN+rVV10": -4.07, "rev-vdW-DF2": -4.17, "r²SCAN+rVV10 with spin–orbit coupling": -4.07}, "above_the_valence_band_eV": {"HSE06": 2.34, "screened hybrid": 2.63, "r²SCAN+rVV10": 2.09, "rev-vdW-DF2": 1.99, "r²SCAN+rVV10 with spin–orbit coupling": 2.06}, "below_the_conduction_band_eV": {"HSE06": -0.12, "screened hybrid": 0.13, "r²SCAN+rVV10": -0.33, "rev-vdW-DF2": -0.26, "r²SCAN+rVV10 with spin–orbit coupling": -0.33}}], "agreement_of_the_methods": "HSE06, r²SCAN+rVV10 and rev-vdW-DF2 agree on the sign of the formation energy from the elements, and span 0.44 eV, or 8% of the largest. HSE06, screened hybrid, r²SCAN+rVV10 and rev-vdW-DF2 agree on its charge at mid-gap, though a level lies close to there. From the vacuum, the 4 functionals' (+1/0) levels span 0.06 eV, or 3% of HSE06's gap. From the vacuum, the 4 functionals' (0/-1) levels span 0.08 eV, or 4% of HSE06's gap. From the vacuum, the 4 functionals' (-1/-2) levels span 0.14 eV, or 6% of HSE06's gap.", "states": [{"charge": 1, "method": "HSE06", "net_spin_μB": 1, "structure": "One Zn lies on a site of Mo, with 6 S at 2.50 (×4) and 2.52 (×2) Å and 6 Mo at 3.20 (×4) and 3.25 (×2) Å.", "largest_moments_μB": ["Mo 0.36", "Mo 0.36"], "Bader_charges_e": ["Zn +0.97"], "one_electron_levels_in_the_gap_eV": {"HSE06": ["0.18: up, filled, 64% on Mo, 34% on S", "0.86: up, empty, 59% on Mo, 38% on S", "1.02: up, empty, 64% on Mo, 31% on S", "2.10: up, empty, 78% on Mo, 21% on S", "0.88: down, empty, 59% on Mo, 38% on S", "0.96: down, empty, 63% on Mo, 34% on S", "1.39: down, empty, 66% on Mo, 30% on S"], "r²SCAN+rVV10 with spin–orbit coupling": ["0.16: filled", "0.44 (×2): empty", "0.54 (×2): empty", "0.82: empty", "1.59: empty"]}, "charge_correction_eV": 0.72, "nearest_atoms": ["Zn 0.00 0.00 0.00", "S 0.04 1.95 1.56", "S 1.71 -0.93 1.56", "S 1.71 -0.93 -1.57", "S 0.04 1.95 -1.57", "S -1.70 -0.98 1.57", "S -1.70 -0.98 -1.58", "Mo -1.50 2.82 0.00", "Mo 1.69 -2.71 0.00", "Mo -3.20 -0.04 0.00", "Mo -1.64 -2.75 0.00", "Mo 3.25 0.02 0.00", "Mo 1.64 2.81 0.00"], "next_states_found": [{"higher_by_eV": {"HSE06": 0.33}, "net_spin_μB": 3, "structure": "One Zn lies 0.15 Å sideways from a site of Mo, with 6 S at 2.46 (×5) and 2.48 Å and 4 Mo at 3.08 (×2) and 3.26 (×2) Å."}]}, {"charge": 0, "method": "HSE06", "net_spin_μB": 2, "structure": "One Zn lies on a site of Mo, with 6 S at 2.48 (×2) and 2.51 (×4) Å and 6 Mo at 3.19 (×2), 3.22 (×2) and 3.25 (×2) Å.", "largest_moments_μB": ["Mo 0.44", "Mo 0.44", "Mo 0.33", "Mo 0.33", "S 0.07", "S 0.07", "Zn 0.05"], "Bader_charges_e": ["Zn +0.98"], "one_electron_levels_in_the_gap_eV": {"HSE06": ["0.30: up, filled, 61% on Mo, 36% on S", "0.37: up, filled, 62% on Mo, 35% on S", "1.10: up, empty, 62% on Mo, 34% on S", "2.09: up, empty, 77% on Mo, 22% on S", "0.09: down, filled, 88% on S, 7% on Mo, 5% on Zn", "1.14: down, empty, 59% on Mo, 38% on S", "1.30: down, empty, 64% on Mo, 34% on S", "1.66: down, empty, 67% on Mo, 30% on S"], "r²SCAN+rVV10 with spin–orbit coupling": ["0.00: filled", "0.12: filled", "0.28: filled", "0.37: filled", "0.62: empty", "0.68: empty", "0.82: empty", "1.08: empty", "1.62: empty"]}, "nearest_atoms": ["Zn 0.00 0.00 -0.01", "S 1.66 -0.96 1.57", "S 1.66 -0.96 -1.57", "S 0.04 1.96 -1.57", "S -1.68 -1.01 -1.57", "S -1.68 -1.01 1.56", "S 0.04 1.96 1.57", "Mo -1.51 2.81 0.00", "Mo -3.19 -0.10 0.00", "Mo 1.64 -2.78 0.00", "Mo 3.22 -0.03 0.00", "Mo 1.62 2.81 0.00", "Mo -1.63 -2.81 0.00"], "next_states_found": [{"higher_by_eV": {"HSE06": 0.0}, "net_spin_μB": 0, "structure": "One Zn lies on a site of Mo, with 6 S at 2.48 (×2) and 2.51 (×4) Å and 6 Mo at 3.18 (×2), 3.23 (×3) and 3.25 Å. Its moments are opposed (a broken-symmetry state), so this isn't a true gap between multiplets."}, {"higher_by_eV": {"HSE06": 0.34}, "net_spin_μB": 4, "structure": "One Zn lies 0.14 Å sideways from a site of Mo, with 6 S at 2.44 (×4) and 2.49 (×2) Å and 4 Mo at 3.10 (×2) and 3.25 (×2) Å."}]}, {"charge": -1, "method": "HSE06", "net_spin_μB": 3, "structure": "One Zn lies on a site of Mo, with 6 S at 2.49 Å and 6 Mo at 3.23 Å.", "largest_moments_μB": ["Mo 0.40", "Mo 0.40", "Mo 0.40", "Mo 0.40", "Mo 0.40", "Mo 0.40", "Zn 0.08"], "Bader_charges_e": ["Zn +0.99"], "one_electron_levels_in_the_gap_eV": {"HSE06": ["0.08 (×2): up, filled, 88% on S, 7% on Mo, 5% on Zn", "0.45 (×2): up, filled, 59% on Mo, 39% on S", "0.58: up, filled, 64% on Mo, 31% on S", "2.09: up, empty, 76% on Mo, 23% on S", "0.25 (×2): down, filled, 88% on S, 7% on Mo, 5% on Zn", "1.57 (×2): down, empty, 62% on Mo, 36% on S", "1.85: down, empty, 68% on Mo, 28% on S"], "r²SCAN+rVV10 with spin–orbit coupling": ["0.16 (×2): filled", "0.28 (×2): filled", "0.40: filled", "0.47: filled", "0.55: filled", "1.04: empty", "1.09: empty", "1.28: empty", "1.65: empty"]}, "charge_correction_eV": 0.79, "nearest_atoms": ["Zn 0.00 0.00 -0.01", "S 1.68 -0.96 1.56", "S 0.01 1.93 -1.56", "S -1.67 -0.97 -1.57", "S 0.01 1.93 1.56", "S -1.67 -0.97 1.56", "S 1.68 -0.97 -1.57", "Mo -3.22 -0.04 0.00", "Mo -1.57 2.81 0.00", "Mo -1.64 -2.77 0.00", "Mo 1.65 -2.77 0.00", "Mo 3.23 -0.04 0.00", "Mo 1.59 2.81 0.00"], "next_states_found": [{"higher_by_eV": {"HSE06": 0.03}, "net_spin_μB": 1, "structure": "One Zn lies on a site of Mo, with 6 S at 2.49 Å and 6 Mo at 3.22 (×3) and 3.23 (×3) Å. Its moments are opposed (a broken-symmetry state), so this isn't a true gap between multiplets."}]}, {"charge": -2, "method": "HSE06", "net_spin_μB": 0, "structure": "One Zn lies on a site of Mo, with 6 S at 2.48 (×4) and 2.50 (×2) Å and 6 Mo at 3.22 (×4) and 3.24 (×2) Å.", "largest_moments_μB": ["Mo -0.46", "Mo 0.46", "Mo -0.25", "Mo 0.25", "Mo -0.22", "Mo 0.22"], "Bader_charges_e": ["Zn +1.02"], "one_electron_levels_in_the_gap_eV": {"HSE06": ["0.29: up, filled, 88% on S, 7% on Mo, 5% on Zn", "0.36: up, filled, 88% on S, 7% on Mo, 6% on Zn", "0.72: up, filled, 59% on Mo, 38% on S", "0.93: up, filled, 61% on Mo, 36% on S", "1.78: up, empty, 65% on Mo, 32% on S", "0.29: down, filled, 88% on S, 7% on Mo, 5% on Zn", "0.35: down, filled, 88% on S, 7% on Mo, 6% on Zn", "0.72: down, filled, 59% on Mo, 38% on S", "0.93: down, filled, 61% on Mo, 36% on S", "1.78: down, empty, 65% on Mo, 32% on S"], "r²SCAN+rVV10 with spin–orbit coupling": ["0.36 (×2): filled", "0.41 (×2): filled", "0.70: filled", "0.75: filled", "0.80: filled", "0.91: filled", "1.25: empty", "1.31: empty"]}, "charge_correction_eV": 3.11, "nearest_atoms": ["Zn 0.00 0.00 0.00", "S 0.00 1.93 -1.55", "S 0.00 1.93 1.56", "S 1.67 -0.96 1.56", "S 1.67 -0.96 -1.56", "S -1.69 -0.98 1.56", "S -1.70 -0.98 -1.56", "Mo -1.56 2.81 0.00", "Mo 1.66 -2.76 0.00", "Mo 3.22 0.00 0.00", "Mo 1.61 2.79 0.00", "Mo -3.24 -0.05 0.00", "Mo -1.66 -2.78 0.00"], "next_states_found": [{"higher_by_eV": {"HSE06": 0.01}, "net_spin_μB": 2, "structure": "One Zn lies on a site of Mo, with 6 S at 2.47 (×4) and 2.50 (×2) Å and 6 Mo at 3.21 (×2) and 3.24 (×4) Å."}]}], "lowest_neutral_shapes_of_the_search": [{"method": "r²SCAN+rVV10, roughly, in the small cell", "above_the_lowest_eV": 0.0, "net_spin_μB": 2, "structure": "One Zn lies on a site of Mo, with 6 S at 2.48 (×2), 2.49 (×2) and 2.51 (×2) Å and 6 Mo at 3.18, 3.21 (×2), 3.23 (×2) and 3.26 Å."}, {"method": "r²SCAN+rVV10, roughly, in the small cell", "above_the_lowest_eV": 1.15, "net_spin_μB": 0, "structure": "One Zn lies 0.63 Å sideways from a site of Mo, with 6 S at 2.39 (×4) and 2.47 (×2) Å and 2 Mo at 2.74 Å. Of the host's atoms, these have drawn together: S–S from 3.11 to 2.12 Å."}], "run_times": ["r²SCAN+rVV10 single point in our DFT code (48 atoms): 16 s on 4 vCPUs (AMD EPYC).", "r²SCAN+rVV10 rough relaxations of the search, up to eight in turn, in our DFT code, 20 runs (48 atoms): 34 to 835 s each on 4 vCPUs (AMD EPYC, Intel Xeon).", "relaxations with a learned potential, and not DFT (48 atoms): 4 s on one shared H100.", "relaxations with the learned potential PET-MAD, and not DFT (48 atoms): 81 s on 16 vCPUs (Intel Xeon).", "r²SCAN+rVV10 single point in our DFT code, 7 runs (108 atoms): 25 to 80 s each on 16 vCPUs (AMD EPYC).", "r²SCAN+rVV10 relaxation in our DFT code, 16 runs (108 atoms): 41 to 153 s each on 16 vCPUs (AMD EPYC).", "HSE06 single point in our DFT code (108 atoms): 13 s on one H200.", "HSE06 relaxation in our DFT code, 3 runs (108 atoms): 11 to 21 s each on one H100.", "HSE06 relaxation in our DFT code, 12 runs (108 atoms): 10 to 29 s each on one H200.", "HSE06 search for a lower electronic state in our DFT code, 5 runs (108 atoms): 29 to 40 s each on one H200.", "HSE06 search for a lower electronic state in our DFT code (108 atoms): 1,053 s on 16 vCPUs (AMD EPYC).", "r²SCAN+rVV10 search for a lower electronic state in our DFT code, 9 runs (108 atoms): 174 to 2,760 s each on 16 vCPUs (AMD EPYC, Intel Xeon).", "screened hybrid single point in our DFT code (108 atoms): 22 s on one H200.", "screened hybrid single point with a search for a lower electronic state in our DFT code, 4 runs (108 atoms): 34 to 76 s each on one H200.", "rev-vdW-DF2 single point in our DFT code (108 atoms): 21 s on 16 vCPUs (AMD EPYC).", "rev-vdW-DF2 relaxation with a search for a lower electronic state in our DFT code, 5 runs (108 atoms): 72 to 187 s each on 16 vCPUs (AMD EPYC).", "r²SCAN+rVV10 spin–orbit single point in our DFT code (108 atoms): 10 s on one H200.", "r²SCAN+rVV10 spin–orbit single point with a search for a lower electronic state in our DFT code, 3 runs (108 atoms): 16 to 38 s each on one H200.", "r²SCAN+rVV10 spin–orbit single point with a search for a lower electronic state in our DFT code, 2 runs (108 atoms): 32 to 33 s each on one H100.", "screened hybrid single point with a search for a lower electronic state in our DFT code (108 atoms): 71 s on one H100."]}